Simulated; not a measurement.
{"formula": "WMoS4", "space_group": "P-6m2", "property": "orbital make-up of the electronic states", "method": {"name": "r²SCAN+rVV10, with Löwdin's projections of the states", "program": "our DFT code", "known_error": "In our tests on 61 crystals, our DFT code and VASP agreed within 0.05 eV on a centre and 1 point on a share nine times in ten, but another choice of orbitals often changes a share by 10 to 60% of itself, and typically moves a centre by 0.1 eV, or by 0.3 for an early metal's d and 0.7 for a metal's p."}, "notes": ["Our DFT code projects the states on free atoms' orbitals, made orthogonal by Löwdin's method, and our own script averages over energy, so counts and shares are approximate.", "A shell's centre is the mean energy of the middle 80% of its filled states, over all its element's atoms, and its marks are the means around their 10% and 90% points. Its count includes its share of the bonds, so a formally empty shell has one too.", "Energies are from the valence-band top, and states are counted down to −17 eV. A shell may have gaps between its marks, so its centre is a mean and needn't be a level. Weight in a distant band can pull a mark far out, and the centre too.", "The shares of the highest filled and the lowest empty state are means over any states that are degenerate with them. Those within 0.3 eV can differ, since a flatter band nearby can outweigh that state.", "The rest of the states lies in shells that aren't named, such as most elements' outer s, or in no orbital, as between the atoms. Most metals' empty p shells aren't projected on, so their neighbours' counts and shares take in part of that weight.", "These states are calculated without spin–orbit coupling, which would split W 5d."], "caution": "The crystal's structure or ground state is in some doubt; see the notes after the results.", "values": {"filled_shells": {"W 5d": {"electrons_per_atom": 4.9, "centre_eV": null, "lower_mark_eV": null, "upper_mark_eV": -1.2}, "Mo 4d": {"electrons_per_atom": 5.1, "centre_eV": -3.78, "lower_mark_eV": null, "upper_mark_eV": -1.3}, "S 3p": {"electrons_per_atom": 4.3, "centre_eV": -4.09, "lower_mark_eV": -6.5, "upper_mark_eV": -1.9}}, "shares_within_0.3_eV_of_the_valence_band_top_percent": {"W 5d": 39, "S 3p": 35, "Mo 4d": 19, "the rest": 7}, "shares_within_0.3_eV_of_the_conduction_band_bottom_percent": {"Mo 4d": 54, "S 3p": 29, "W 5d": 10, "the rest": 7}, "shares_of_the_highest_filled_state_percent": {"W 5d": 35, "S 3p": 34, "Mo 4d": 25, "the rest": 7}, "shares_of_the_lowest_empty_state_percent": {"Mo 4d": 80, "S 3p": 13, "the rest": 7}}, "structure": {"cell": {"a": 3.171, "c": 12.464}, "sites": [["W", "1a", 0, 0, 0], ["Mo", "1d", "1/3", "2/3", 0.5], ["S", "2g", 0, 0, 0.3751], ["S", "2h", "1/3", "2/3", 0.1253]], "relaxed_in": "r²SCAN+rVV10", "starting_structure": "a calculated one from the Alexandria database"}, "ground_state": {"method": "r²SCAN+rVV10", "program": "our DFT code", "energy_above_hull_meV_per_atom": 0, "magnetic_order": "none"}, "notes_on_the_results": {"notes": ["Part of W 5d lies far down, among the s bands, which pull its lower mark down to −9.6 eV, and can pull its centre too, which comes out at −3.91 eV, so neither is given as a value.", "Part of Mo 4d lies far down, among the s bands, which pull its lower mark down to −9.0 eV, so that isn't given as a value.", "The remaining notes are on the crystal's structure and ground state.", "The crystal's relaxation began in space group P3m1 with 6 atoms in the primitive cell, and ended within 0.03 Å of the higher symmetry of space group P-6m2.", "At its size, the gap in r²SCAN+rVV10 is typically 20 to 40% too narrow, by our tests, and can be under half the real one."]}, "run_times": {"this_property": ["Our DFT code, r²SCAN+rVV10 single point with density of states (6 atoms, 363 k-points, 2,000-point k-mesh for the density of states): 10 s on 16 vCPUs (AMD EPYC)."]}}